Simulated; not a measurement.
{"formula": "Tl4Bi3MnS8", "space_group": "R-3m", "property": "band gap", "method": {"name": "HSE06, without phonons or spin–orbit coupling", "program": "dft", "known_error": "In our tests HSE06 left no gap in two magnets that are measured to have one of about 1 eV or more."}, "notes": ["The calculation keeps the crystal's symmetry, so it could miss a gap that needs orbitals or charges to order, or atoms to pair.", "The remaining notes are on the crystal's structure and ground state.", "Without a U, r²SCAN+rVV10 can turn an insulating sulfide or selenide with moments into a metal, as r²SCAN did GaV₄S₈ in our tests, though most such metals had no gap in HSE06 either.", "r²SCAN+rVV10 can give a metal moments that are too large, or that the real one lacks, and can choose the wrong order."], "structure": {"cell": {"a": 8.025, "c": 21.576}, "sites": [["Tl", "3a", 0, 0, 0], ["Tl", "9e", 0.5, 0, 0], ["Bi", "9d", 0.5, 0, 0.5], ["Mn", "3b", 0, 0, 0.5], ["S", "6c", 0, 0, 0.2404], ["S", "18h", 0.1566, 0.8434, 0.5687]], "relaxed_in": "r²SCAN+rVV10", "starting_structure": "a calculated one from the Alexandria database"}, "values": {"band_gap_eV": 0.0}, "ground_state": {"method": "r²SCAN+rVV10", "program": "dft", "energy_above_hull_meV_per_atom": 35, "band_gap_eV": 0.0, "band_gap_with_spin_orbit_eV": 0.0, "magnetic_order": "ferromagnetic"}, "notes_on_the_results": {"notes": ["Neither spin has a gap at the Fermi level in HSE06."]}, "run_times": {"this_property": ["HSE06 single point with band energies (16 atoms, 50 k-points, bands at 4 k-points, spin-polarised): 2.9 min on 16 vCPUs (Intel Xeon).", "HSE06 single point with band energies (16 atoms, 50 k-points, bands at 4 k-points, spin-polarised): 74 s on 32 vCPUs (Intel Xeon).", "PBEsol+U single point, 2 runs (16 atoms, 2×2×2 k-mesh, spin-polarised): 11 s each on 4 vCPUs (Intel Xeon).", "PBEsol+U search for the lowest filling of the orbitals (16 atoms, 2×2×2 k-mesh, spin-polarised, light settings): 9 s on 4 vCPUs (Intel Xeon).", "Together these used 88 vCPU-minutes."]}}